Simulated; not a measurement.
{"formula": "Ba2Au4Sn3Sb", "space_group": "P-4m2", "property": "relaxed structure and formation energy", "method": {"name": "r²SCAN", "program": "dft", "known_error": "On alloys and other crystals with few anions or none in our tests, it missed measured formation enthalpies by 0.05 eV per atom and volumes by 1.5% on average. Its competing phases and elements may have used any of our builds. Put on one zero, their energies agreed within 0.13 meV per atom in nine of ten, but about one magnetic run in fifty ended in another state."}, "notes": ["A learned potential took the relaxation's first steps, and DFT finished it. No distortion of lower symmetry was looked for, except any that an order of spins or orbitals brings, so the crystal may be unstable against one.", "The values with spin–orbit coupling rest on a further run, with no atom moved. All the others leave it out.", "The hull is built from a list of measured and predicted phases of these elements, in the same method. Most of those were relaxed by a learned potential and then loosely by DFT, which in a few left the potential's cell as it was.", "In our tests the cohesive energies of 22 transition metals missed by 0.4 eV per atom on average, and a compound carries its elements' errors in proportion.", "The states at the Fermi level are averaged over about 0.1 eV.", "A label such as Au1 counts that element's sites, in the structure's order.", "The formation energy is relative to bcc Ba, fcc Au, grey Sn and rhombohedral Sb.", "Our list of phases has no other structure of this formula, so none was compared.", "r²SCAN puts grey tin, the reference for Sn, about 0.1 eV per atom too far below white tin, the metal (against the real difference in Mehl et al., arXiv:2010.07168). So a metal's formation energy can be about 0.1 eV too high for each Sn atom, as our fit to measured intermetallics also finds, with a wide scatter. That changes its energy above the hull only where elemental Sn is a competing phase."], "structure": {"cell": {"a": 4.879, "c": 11.147}, "sites": [["Ba", "2g", 0, 0.5, 0.2428], ["Au", "1a", 0, 0, 0], ["Au", "1b", 0.5, 0.5, 0], ["Au", "2g", 0, 0.5, 0.6313], ["Sn", "1c", 0.5, 0.5, 0.5], ["Sn", "2g", 0, 0.5, 0.8771], ["Sb", "1d", 0, 0, 0.5]], "relaxed_in": "r²SCAN", "before_relaxation": {"source": "a calculated one from the Alexandria database", "space_group": "P-4m2", "cell": {"a": 4.928, "c": 11.227}, "sites": [["Ba", "2g", 0, 0.5, 0.2425], ["Au", "1a", 0, 0, 0], ["Au", "1b", 0.5, 0.5, 0], ["Au", "2g", 0, 0.5, 0.6313], ["Sn", "1c", 0.5, 0.5, 0.5], ["Sn", "2g", 0, 0.5, 0.877], ["Sb", "1d", 0, 0, 0.5]]}}, "values": {"formation_energy_eV_per_atom": -0.641, "energy_above_hull_meV_per_atom": 29, "cohesive_energy_eV_per_atom": 3.65, "band_gap_eV": 0.0, "states_at_fermi_level_per_eV_per_atom": 0.45, "unenhanced_sommerfeld_coefficient_mJ_per_K2_per_mol_of_atoms": 1.05, "density_g_per_cm3": 9.64, "volume_Å3_per_atom": 26.54, "magnetic_order": "none", "formation_energy_with_spin_orbit_eV_per_atom": -0.647, "band_gap_with_spin_orbit_eV": 0.0, "states_at_fermi_level_with_spin_orbit_per_eV_per_atom": 0.46, "dimensions_of_bonding": 3, "is_polar": false, "nearest_neighbours_Å": {"Au–Sn": 2.74, "Au–Sb": 2.84, "Ba–Au": 3.64}, "neighbours": {"Ba": "8 Au (4 at 3.64 and 4 at 3.72 Å), 6 Sn (4 at 3.70 and 2 at 3.76 Å) and 2 Sb at 3.76 Å [1 more Sn at 4.08 Å]", "Au1 and Au2": "4 Sn at 2.80 Å, 4 Au at 3.45 Å and 4 Ba at 3.64 Å", "Au3": "3 Sn (1 at 2.74 and 2 at 2.84 Å), 2 Sb at 2.84 Å and 4 Ba at 3.72 Å", "Sn1": "4 Au at 2.84 Å, 4 Sb at 3.45 Å and 4 Ba at 3.76 Å [distorted cuboctahedron]", "Sn2": "5 Au (1 at 2.74 and 4 at 2.80 Å) and 4 Ba at 3.70 Å [1 more Ba at 4.08 Å]", "Sb": "4 Au at 2.84 Å, 4 Sn at 3.45 Å and 4 Ba at 3.76 Å [distorted cuboctahedron]"}, "lowest_mixture_of_other_formulas": [{"formula": "BaAu2Sn2", "space_group": "P4/nmm", "share_of_atoms": 0.5, "formation_energy_eV_per_atom": -0.641}, {"formula": "BaAuSb", "space_group": "P6_3/mmc", "share_of_atoms": 0.3, "formation_energy_eV_per_atom": -1.077, "structure_is_from": "the Materials Project"}, {"formula": "AuSn", "space_group": "P6_3/mmc", "share_of_atoms": 0.2, "formation_energy_eV_per_atom": -0.13, "structure_is_from": "the Materials Project"}], "energy_above_that_mixture_meV_per_atom": 29}, "notes_on_the_results": {"notes": ["No lower state came from starting with parallel or opposed spins."]}, "run_times": {"relaxation_and_ground_state": ["The learned potential PET-MAD, first guess at the structure, which DFT may not use (10 atoms): 15 s on 4 vCPUs (AMD EPYC).", "r²SCAN single point, 8 runs (10 atoms): from 17 s (128 k-points, light settings) to 31 s (128 k-points, spin-polarised, light settings) on 4 vCPUs (AMD EPYC), summing to 3.0 min.", "r²SCAN single point, 3 runs (20 atoms, 64 k-points, spin-polarised, light settings): 19 to 37 s each on 16 vCPUs (AMD EPYC), summing to 78 s.", "r²SCAN relaxation (10 atoms, 144 k-points, 4 steps): 12 s on 16 vCPUs (AMD EPYC).", "r²SCAN single point with band energies (10 atoms, 192 k-points, bands at 104 k-points): 19 s on 16 vCPUs (AMD EPYC).", "r²SCAN single point with density of states (10 atoms, 72 k-points, 576-point k-mesh for the density of states): 32 s on 4 vCPUs (AMD EPYC).", "r²SCAN+SOC single point with density of states (10 atoms, 72 k-points, 576-point k-mesh for the density of states): 33 s on 16 vCPUs (AMD EPYC).", "Together these used 53 vCPU-minutes."]}}